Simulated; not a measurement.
{"formula": "C22H24Cd2N6O14", "space_group": "P-1", "property": "refractive index and optical absorption", "method": {"name": "r²SCAN+rVV10 by independent particles, moved to HSE06's gap, without excitons, local fields, phonons or spin–orbit coupling", "program": "dft", "known_error": "In our tests on 54 crystals with direct gaps over 1.2 eV, it missed the refractive index measured below the gap by 3% on average, while Abbe numbers were about a quarter too high, and absorption near the edge was often only half the measured."}, "notes": ["Local fields would lower the index and the absorption most for light polarised perpendicular to its layers. In our tests on four layered semiconductors, that index less the one within the layers was 0.2 to 0.6 too high, so a large birefringence may be half the real one, and a small one many times too small or of the wrong sign.", "Coordinates of k are in the reciprocal axes of the conventional cell.", "The remaining notes are on the crystal's structure and ground state.", "The gap in r²SCAN+rVV10 is typically 20 to 30% too narrow, by our tests."], "caution": "Some of these results are doubtful; see the notes after them.", "structure": {"cell": {"a": 7.378, "b": 9.313, "c": 10.258, "alpha": 86.93, "beta": 71.66, "gamma": 72.75}, "sites": [["N", "2i", 0.1189, 0.3509, 0.362], ["N", "2i", 0.2346, 0.2152, 0.3859], ["N", "2i", 0.3457, 0.2716, 0.166], ["H", "2i", 0.0654, 0.038, 0.5813], ["H", "2i", 0.0608, 0.7815, 0.9431], ["H", "2i", 0.0642, 0.2328, 0.7223], ["H", "2i", 0.0963, 0.6265, 0.448], ["H", "2i", 0.1206, 0.4858, 0.1868], ["H", "2i", 0.1579, 0.4917, 0.5697], ["H", "2i", 0.2431, 0.2183, 0.5899], ["H", "2i", 0.3007, 0.1109, 0.9372], ["H", "2i", 0.3034, 0.2068, 0.8015], ["H", "2i", 0.4205, 0.7386, 0.3643], ["H", "2i", 0.4801, 0.5986, 0.5518], ["H", "2i", 0.482, 0.0628, 0.2457], ["Cd", "2i", 0.4537, 0.707, 0.0514], ["C", "2i", 0.0401, 0.5543, 0.5279], ["C", "2i", 0.0473, 0.924, 0.7713], ["C", "2i", 0.1257, 0.9374, 0.6303], ["C", "2i", 0.1216, 0.7928, 0.8337], ["C", "2i", 0.1199, 0.9488, 0.1468], ["C", "2i", 0.1869, 0.3836, 0.2309], ["C", "2i", 0.2775, 0.8185, 0.5496], ["C", "2i", 0.2791, 0.6767, 0.7538], ["C", "2i", 0.3561, 0.6891, 0.6123], ["C", "2i", 0.3686, 0.1705, 0.2646], ["C", "2i", 0.3746, 0.5417, 0.8194], ["O", "2i", 0.1398, 0.8172, 0.1938], ["O", "2i", 0.1858, 0.2648, 0.682], ["O", "2i", 0.2406, 0.9705, 0.0358], ["O", "2i", 0.3267, 0.5431, 0.9505], ["O", "2i", 0.3426, 0.8355, 0.4131], ["O", "2i", 0.3696, 0.1735, 0.8722], ["O", "2i", 0.4952, 0.5684, 0.2541]], "relaxed_in": "r²SCAN+rVV10", "starting_structure": "a measured one from the Crystallography Open Database"}, "values": {"refractive_index_at_long_wavelengths": 1.74, "electronic_permittivity": 3.03, "refractive_index_at_589_nm": 1.78, "refractive_index_at_589_nm_by_polarisation": {"at 25° from a": 1.53, "at 44° from c": 1.88, "at 58° from c": 1.91}, "birefringence_at_long_wavelengths": 0.335, "birefringence_at_589_nm": 0.376, "abbe_number": 23, "onset_of_direct_absorption_at_1_per_μm_eV": 4.12, "onset_above_band_gap_eV": 0.03, "onset_of_direct_absorption_at_10_per_μm_eV": 4.12, "direct_absorption_at_589_nm_per_μm": 0, "efficiency_of_an_ideal_solar_cell_0.5_μm_thick_by_direct_absorption_percent": 0.0}, "ground_state": {"method": "r²SCAN+rVV10", "program": "dft", "energy_above_hull_meV_per_atom": 176, "magnetic_order": "none"}, "notes_on_the_results": {"notes": ["Every transition is moved up by 0.83 eV, which makes the least direct gap 4.12 eV, as in HSE06. The band gap in HSE06 is 4.09 eV, and without phonons nothing is absorbed between the two.", "The transition across r²SCAN+rVV10's least direct gap, at the zone-boundary point k = (0, 0.5, −0.5), is weak: its Kane energy 2|p|²/m is 0.60 eV, as a mean over polarisations. The first transition at that point whose mean Kane energy is 1 eV or more lies 1.49 eV higher. But absorption is strong just above that gap, so the transition across the least direct gap doesn't describe the edge.", "Some polarisation reaches 1 per μm at 4.12 eV, but from 4.48 to 4.73 eV none does, and only at 5.11 eV do they all. The first polarisation lies at 43° from b and the last at 6° from b, 41° apart. In between, the strongest absorption falls back to 0.00 per μm, at 4.58 eV.", "Up to 11 eV, the mean ε₂, smoothed by 0.1 eV, has 5 peaks, of which the lowest in energy and the most prominent are 2.0 at 4.3 eV, 1.9 at 4.9 eV, 2.6 at 5.6 eV and 2.0 at 8.0 eV.", "A weaker band lies below the main absorption, and the onset at 1 per μm may be either's.", "The onsets share the error of HSE06's gap. In our tests on crystals other than halides to which it gave 4 to 6 eV, HSE06 missed 14 measured band gaps by 0.4 eV on average, nearly always too narrow, and 28 edges of absorption by as much, either way.", "The remaining notes are on the crystal's structure and ground state.", "Its volume ends 6% smaller than in the measured structure from which it began. The calculation leaves out thermal and zero-point expansion."]}, "run_times": {"this_property": ["HSE06 single point with band energies (68 atoms, 12 k-points, bands at 8 k-points): 33 s on 32 vCPUs (AMD EPYC).", "r²SCAN+rVV10 single point with independent-particle optics (68 atoms, 36 k-points, 292 bands, k·p interpolation between the k-points): 71 s on 16 vCPUs (AMD EPYC).", "r²SCAN+rVV10 single point with independent-particle optics (68 atoms, 36 k-points, 1 k-point for the optics, 94 empty bands): 46 s on 16 vCPUs (AMD EPYC).", "Together these used 49 vCPU-minutes."]}}